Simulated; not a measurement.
{"formula": "DyNiBi", "space_group": "F-43m", "property": "point defect", "of": {"defect": "N on Bi's site"}, "method": {"name": "HSE06 supercell at one k-point, with the atoms held where r²SCAN left them after a search in PBEsol, and corrected for its size", "program": "VASP 6.6.1, with our DFT code for the band gap and the permittivities, our DFT code for the step to the valence-band top, and pydefect 0.10.1 for the correction", "known_error": "This sort of defect wasn't checked systematically, but donors' levels deeper than 0.1 eV were 0.3 eV from measured ones on average, and anion vacancies' 0.5 eV. Any check of this hybrid's levels against measurement, here or in the notes, used r²SCAN's step from the supercell's highest filled level to the valence-band top. None was repeated with the hybrid's own step, which is used here. That step is calculated in our DFT code, and is taken to be the same in VASP."}, "notes": ["An electron that might trap itself beside it wasn't sought. Only the nearest neighbours are listed, so longer bonds may be left out.", "The remaining notes are on the crystal's structure and ground state.", "Dy is calculated as trivalent, with its 4f electrons held in the core, so their moment and levels are left out. Its PAW file is pslibrary's, regenerated with an added f projector that was set by agreement with VASP.", "Without spin–orbit coupling, the gap in r²SCAN of a compound of Pb, Bi or Po can be far wider than the real one, as it is in PbTe and Bi₂Te₃.", "The ground state's values with spin–orbit coupling are our DFT code's without it, plus the changes that VASP finds in r²SCAN, since our DFT code can't add it with our PAW files that hold 4f electrons in the core."], "caution": "Some of these results are doubtful; see the notes after them.", "values": {"host_band_gap_eV": 0.31, "stable_charges": [0, -1, -2], "transition_levels": [{"charges": "0/-1", "above_valence_band_eV": 0.02, "below_conduction_band_eV": 0.29}, {"charges": "-1/-2", "above_valence_band_eV": 0.2, "below_conduction_band_eV": 0.11}]}, "structure": {"cell": {"a": 6.428}, "sites": [["Dy", "4a", 0, 0, 0], ["Ni", "4c", 0.25, 0.25, 0.25], ["Bi", "4b", 0.5, 0.5, 0.5]], "relaxed_in": "r²SCAN", "starting_structure": "a calculated one from the Materials Project"}, "ground_state": {"method": "r²SCAN", "program": "our DFT code", "energy_above_hull_meV_per_atom": 0, "magnetic_order_without_4f_moments": "none"}, "notes_on_the_results": {"notes": ["Charges from +2 to −4 were calculated, in a supercell of 48 atoms whose images lie 11.1 Å apart. There, at one mean-value k-point, away from Γ, VASP relaxed 24 defect structures with PBEsol, and then, with r²SCAN, the best at each charge that the defect held. A relaxation stops, often at its first step in the second functional, once it is predicted to gain under 4 meV more in the first or 8 meV in the second, and that gain is counted. One that runs out of steps may have up to 50 meV left. The size correction (after Kumagai and Oba) uses a static permittivity of 23.", "VASP then ran HSE06 on five of the defect's structures and on the perfect cell, with the atoms held. Those are the states that were stable in r²SCAN or might become so, and the hybrid hasn't tested any other charge. The valence-band top is the perfect cell's highest level, moved by HSE06's own step from its k-point to the true top, and the gap of 0.3 eV is HSE06's by our DFT code. These values leave out spin–orbit coupling, which narrows the ground state's gap by 0.06 eV. The 4f electrons of Dy are held in the core, so any band edge, level or trapping that they would bring is left out. The step from the perfect cell's highest filled level to the valence-band top is 0.63 eV, by two HSE06 runs in our DFT code on r²SCAN's structures: the perfect supercell at its one k-point, and the crystal's own cell on a k-mesh. Having only one k-point shifts that level, usually downwards through the exact exchange, and counting the step from it cancels that error.", "As the Fermi level rises through the gap, the defect's charge goes from 0 to −1, then −2. (0/−1) lies 0.02 eV above the valence-band top and 0.29 eV below the conduction-band bottom. (−1/−2) lies 0.20 eV above the valence-band top and 0.11 eV below the conduction-band bottom. No positive state was found to be stable in the gap.", "Counting from the valence-band top, the study from r²SCAN's energies, in the same gap, has (0/−1) at 0.06 eV; (−1/−2) at 0.25 eV.", "At a charge of 0, it has 1 Ni at 2.02 Å and 3 Dy at 2.26 to 2.30 Å, where Bi had 4 Ni at 2.78 Å and 6 Dy at 3.21 Å (of which 3 Dy are now 3.58 to 4.17 Å away and 3 Ni are now 3.24 to 4.09 Å away), and lies 1.2 Å off the site, and one Dy atom has moved 1.0 Å towards the defect's site. At a charge of −1, with one unpaired electron and 54% of the atoms' spin on five Dy, it has 1 Ni at 1.97 Å and 3 Dy at 2.21 to 2.28 Å, where Bi had 4 Ni at 2.78 Å and 6 Dy at 3.21 Å (of which 3 Dy are now 3.54 to 4.25 Å away and 3 Ni are now 3.30 to 4.16 Å away), and lies 1.3 Å off the site, and one Dy atom has moved 1.1 Å towards the defect's site. At a charge of −2, it has 1 Ni at 2.01 Å and 4 Dy at 2.18 to 2.37 Å, where Bi had 4 Ni at 2.78 Å and 6 Dy at 3.21 Å (of which 2 Dy are now 4.27 Å away and 3 Ni are now 3.43 to 3.86 Å away), and lies 1.2 Å off the site, and one Dy atom has moved 1.6 Å towards the defect's site.", "That near the conduction-band bottom, and at so high a charge, (−1/−2) may not lie in the gap at all, given the error of the correction for the cell's size.", "The charge −1 is stable by only 0.09 eV, which is within this method's error, so it may not be stable at all.", "The remaining notes are on the crystal's structure and ground state.", "The ground state's band edges weren't searched for again with spin–orbit coupling, so its gap with that may be too wide."]}, "run_times": {"this_property": ["Our DFT code, r²SCAN single point (3 atoms, 5×5×5 k-mesh): 4 s on 4 vCPUs (AMD EPYC).", "Our DFT code, HSE06 single point (3 atoms, 6×6×6 k-mesh): 25 s on 16 vCPUs (AMD EPYC).", "Our DFT code, r²SCAN single point with band energies (3 atoms, 7×7×7 k-mesh, bands at 4 k-points): 6 s on 4 vCPUs (AMD EPYC).", "Our DFT code, r²SCAN DFPT Γ-point phonons, permittivity and Born charges with their ground state (3 atoms, 7×7×7 k-mesh, 10×10×10 non-uniform k-mesh for the field's response in a reduced basis): 2.0 min on 4 vCPUs (AMD EPYC).", "pydefect, finite-size charge corrections, 29 runs: 2 to 4 s each on 4 vCPUs, summing to 65 s.", "Our DFT code, HSE06 single point of the perfect supercell for the step to the valence-band top (48 atoms, 1 k-point): 22 s on 16 vCPUs (Intel Xeon).", "Our DFT code, HSE06 single point with band edges for the step to the valence-band top (3 atoms, 392 k-points): 12 s on 16 vCPUs (Intel Xeon).", "Its runs, timed or not, include those on the perfect crystal, and the semilocal search for the defect's structures."]}}